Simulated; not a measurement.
{"formula": "LaPt4Ga2Al", "space_group": "R-3m", "property": "optical response and colour of a metal", "method": {"name": "r²SCAN", "program": "dft", "known_error": "In our tests on 21 metals, its reflectance near 633 nm missed the measured one by 4 percentage points in the median, but by 19 to 28 in copper, TiN and AuAl₂, and in an earlier test by 38 in VN."}, "notes": ["The spectrum is that of independent particles, without local fields or spin–orbit coupling. The free electrons' damping isn't calculated, but taken as 0.1 eV. The transitions between bands are smeared by 0.1 eV, and their lifetimes, which would smooth peaks and dips, are left out.", "A reflectance is a flat surface's at normal incidence, and the colour is that of its mirror reflection in daylight. They and ε are means over polarisations. The film is free-standing and has that mean ε, and the sunlight is AM1.5G. The sphere is far smaller than the wavelength, and a value for a range is a mean over photon energy.", "r²SCAN misplaces the f levels of La, so the transitions from or to them are unreliable.", "The lowest plasmon is taken as the first energy at which ε₁ rises through zero with an ε₂ under 2, or under 5 if that zero is sharp. The strongest peak of energy loss can lie far higher. Over 8 eV ε₁ often grazes zero, so the plasmon can be many eV wide, and another zero could have counted. Its energy hasn't been tested against measurement."], "values": {"unscreened_plasma_energy_of_free_electrons_eV": 4.74, "least_unscreened_plasma_energy_over_polarisations_eV": 2.77, "polarisation_of_plasmon_and_onset": "across c", "lowest_plasmon_eV": 12.7, "interband_onset_eV": null, "reflectance_percent": {"450 nm": 48, "550 nm": 62, "633 nm": 66, "650 nm": 66}, "permittivity_at_633_nm": {"ε1": -10, "ε2": 19}, "interband_ε2": {"0.5 eV": 36, "0.75 eV": 74, "1 eV": 56, "1.25 eV": 32, "1.5 eV": 27, "2 eV": 17, "3 eV": 8.2, "5 eV": 7.7}, "plasmonic_quality_−ε1/ε2_at_633_nm": 0.56, "colour_CIELAB": {"L*": 83, "a*": -1, "b*": 12, "C*": 12}, "sunlight_absorbed_by_an_opaque_piece_percent": 35, "daylight_through_a_10_nm_film_percent": 29, "width_of_hyperbolic_range_eV": 0.0, "absorption_of_a_small_sphere_in_water_um2_per_um3": {"400 to 700 nm": 23, "700 to 1350 nm": 3.4}, "mean_interband_ε2_from_800_to_2500_nm": 47}, "structure": {"cell": {"a": 4.289, "c": 26.783}, "sites": [["La", "3a", 0, 0, 0], ["Pt", "6c", 0, 0, 0.1377], ["Pt", "6c", 0, 0, 0.4069], ["Ga", "6c", 0, 0, 0.2425], ["Al", "3b", 0, 0, 0.5]], "relaxed_in": "r²SCAN", "starting_structure": "a calculated one from the Alexandria database"}, "ground_state": {"method": "r²SCAN", "program": "dft", "energy_above_hull_meV_per_atom": 40, "magnetic_order": "none"}, "notes_on_the_results": {"notes": ["The free electrons' plasma energy is 4.74 eV (5.5 across c and 2.8 along c). The plasmon is given for light polarised across c, where the crystal conducts best. That polarisation's ε₁ first rises through zero at 3.14 eV, but with an ε₂ of 7.3 that is too damped to count as a plasmon. The lowest zero that is sharp, or has little loss, is the plasmon at 12.70 eV.", "Up to 8 eV, the mean ε₂ of the transitions between bands has a local peak of 77 at 0.8 eV. For light polarised across c, the ε₂ of the transitions between bands is already over 1 at 0.3 eV, the lowest energy that is looked at, so no onset is given. A clear window, in which it stays under 1 just above the plasmon, is looked for only where the plasmon lies under 5 eV.", "The absorption of a small sphere of it in water has no strong, clear peak between 0.5 and 5 eV, but rises to 63 μm² per μm³ by 5 eV. The sphere's plasmon needs ε₁ near −3.5 and a small ε₂.", "From 0.38 eV to 1.68 eV, ε₁ is negative for one polarisation and positive for another, and that is the widest of several such stretches. But to count as hyperbolic it has to be larger in size than ε₂ in both, and no such range is 0.05 eV wide. Within that stretch it comes nearest at 0.45 eV, where ε is −70 + 71i across c and 20 + 20i along c."]}, "run_times": {"this_property": ["r²SCAN single point with independent-particle optics (8 atoms, 400 k-points, 132 bands, k·p interpolation between the k-points): 1.7 min on 4 vCPUs (Intel Xeon)."]}}